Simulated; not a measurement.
{"step": "H2* + Cl* → HCl* + H*", "covered_by": "Cl*, 10 in the cell, or 8.5 a nm²", "face": "CoSi(100)", "about": "Part of a network of reactions for the thermal atomic layer deposition of CoSi on itself. The slab was cut from the crystal at rev-vdW-DF2's lattice (a = 4.419 Å), and is 7.5 Å thick, with its lowest 50% of atoms held and Co and Si outermost. In rev-vdW-DF2 it had the lowest surface energy, by only 1 to 3%, of 29 endings of 6 low-index faces that aren't polar, each in its smallest cell, at chemical potentials midway between those of the film's equilibria with its two neighbouring solids. In rev-vdW-DF2's tests of this slab with Cl, CO and an adatom, a finer k-mesh than the energies' moved an energy of adsorption by up to 0.008 eV (0.5%), a wider cell (where the site was the same) by 0.005 eV (0.3%), and more held layers by 0.01 eV (0.7%), where the percentages are of those energies' mean size. The clean slab has no moment in rev-vdW-DF2, but r²SCAN+rVV10 has a magnetic state that is 20 meV an atom lower, which isn't used.", "method": "Plane-wave PAW DFT in our DFT code. rev-vdW-DF2 made the structures and vibrations, from starts that learned potentials proposed, and r²SCAN+rVV10, optB88-vdW and RPBE are single points on those structures. optB88-vdW is close kin to rev-vdW-DF2, so their agreement shows little. RPBE has no dispersion, so it binds large fragments too weakly, to the slab and to each other. A star marks what is adsorbed. Energies are electronic, with no zero-point energy unless they say so. PET-MAD ran with D3 dispersion. The slab is Co48Si48, with its lowest 48 atoms held, in a cell of 1.17 nm² by 22.5 Å, with a dipole correction. Its k-mesh is 2×2 shifted for structures and 3×3 for energies, which are extrapolated from a Gaussian smearing of 0.2 eV. Each energy had a search for lower electronic states. rev-vdW-DF2's also tested for a magnet, and the other methods have spin only where it found one. In a bond or a structure the slab's atoms are marked (s) and the layer's (l), and z is from the slab's highest atom under the layer alone. Atoms count as bonded within 1.22 times the sum of their covalent radii plus 0.1 Å, and hollows of different stacking aren't told apart. Wavenumbers are with the slab held still, so by the reduced mass the stretch of a bond to one of its atoms is too low, by up to about half where that atom is much the lighter. The layer is held still too, so the stretch of a heavy atom's bond to one of its light atoms can be several times too low. The layer's copies are spectators, and whatever the equation names is added to them. Every structure has that same count, which stay whole on the slab but are arranged anew, and its energy is taken against the layer alone, as its own search arranged it, which needn't be the lowest way. What is added can squeeze the spectators into the rest of a small cell, which can cost more than on a wide face at this coverage. Only a metal atom that is added, bare or in a complex, may bond to spectators, and not if one of its ligands is their like. Any other bond to one counts as another species, and so as another step. Whether such a layer would form, or last at a process's temperature, isn't tested here. Each reactant and product is at its lowest found, in a cell of its own with the whole layer. But H2* was sought by landing the free molecule, so a lower form may lie behind a barrier. A path may pass through such a form, and the values still count from the given one.", "the_layer_alone_in_rev-vdW-DF2": {"copies_by_their_bonds": {"Cl to 1 Co and 1 Si": 8, "Cl to 1 Si": 2}, "it_rebuilds_the_face": "It moves atoms of the slab by up to about 1.1 Å."}, "search": "The learned potential PET-MAD began 18 scans and 40 guesses with the bonds half made, tried tops in 64 further arrangements of the spectators, and refined the lowest. DFT tried 1 of its lowest paths, and a lower one may exist. Moves between sites, of the spectators too, are taken to be faster than the step.", "known_errors": ["Against 15 barriers of small molecules on Ru, Rh, Ir and NiAl, derived from measurements (three are those of functionals that match molecular beams, one of them RPBE), the mean absolute error was 0.41 eV (46% of the mean size) in rev-vdW-DF2, 0.50 (55%) in r²SCAN+rVV10, 0.35 (39%) in optB88-vdW and 0.16 (18%) in RPBE. On average rev-vdW-DF2 put the 7 from the gas 0.56 eV (77%) too low, the 5 splittings on the surface 0.29 eV (31%) too low and the 3 recombinations 0.28 eV (22%) too high. In rev-vdW-DF2, 29 differences between them of over 0.2 eV (0.87 on average) were 58% off, and 86% had the right sign. So rev-vdW-DF2 missed our pass mark (0.2 eV and 25%, with differences under 50% off and 85% right in sign). RPBE met it. Trends between faces are barely tested. No measured case had a halogen, a precursor or a large ligand, or was on Mo or a silicide.", "That check is of clean faces. Among spectators only two values were checked, water's binding among O on Ru and CO's barrier to burning among O on Rh (with 0.44 of a layer, against the measured 0.5), and the mean absolute error was 0.18 eV (20% of the mean size) in rev-vdW-DF2, 0.33 (37%) in r²SCAN+rVV10, 0.18 (21%) in optB88-vdW and 0.27 (30%) in RPBE. These are too few for a pass.", "A lower arrangement may exist. A fragment that is no step's reactant has seldom had such a start.", "Of 161 random states and tops on covered faces, a search twice as long from another seed found one lower by over 0.1 eV for 29 (18%), by 1.12 eV at most, and only a higher one for 25. It found one for 1 of the 2 that had none.", "In 14 random cases with no spin in the narrower cells, VASP's r²SCAN+rVV10 gave the saddles' heights over their two ends within 0.008 eV of this program's on average (1.0% of their mean size), and 0.04 eV at worst."], "outcome": "The top is a saddle that was converged on DFT's forces, with a negative curvature along its mode. DFT relaxations from its two sides gave the structures before and after it. Those could stop at 0.05 eV/Å, so either may be a shelf and no true minimum.", "top_above_the_reactants_eV": {"covered": {"rev-vdW-DF2": 0.8, "r²SCAN+rVV10": 0.79, "optB88-vdW": 0.87, "RPBE": 0.76, "range": "0.11 eV, 14% of their mean size (0.08 eV without RPBE)"}, "clean": {"rev-vdW-DF2": 1.14, "r²SCAN+rVV10": 1.26, "optB88-vdW": 1.12, "RPBE": 1.13}}, "top_above_the_products_eV": {"covered": {"rev-vdW-DF2": 1.24, "r²SCAN+rVV10": 1.3, "optB88-vdW": 1.22, "RPBE": 1.89, "range": "0.67 eV, 47% of their mean size (0.08 eV without RPBE)"}, "clean": {"rev-vdW-DF2": -0.01, "r²SCAN+rVV10": 0.01, "optB88-vdW": -0.02, "RPBE": 0.03}}, "reaction_energy_eV": {"covered": {"rev-vdW-DF2": -0.45, "r²SCAN+rVV10": -0.51, "optB88-vdW": -0.36, "RPBE": -1.13, "range": "0.77 eV, 126% of their mean size (0.15 eV without RPBE)", "signs": "agree"}, "clean": {"rev-vdW-DF2": 1.14, "r²SCAN+rVV10": 1.26, "optB88-vdW": 1.14, "RPBE": 1.1}}, "rise_of_the_top_from_the_clean_face_eV": {"rev-vdW-DF2": 1.63, "r²SCAN+rVV10": 1.7, "optB88-vdW": 1.67, "RPBE": 2.11, "range": "0.48 eV, 27% of their mean size (0.07 eV without RPBE)", "signs": "agree"}, "rates": {"about": "By transition-state theory, at kT/h over the highest in free energy of the top and the two sides, with no tunnelling, diffusion or count of equivalent paths. Where two fragments meet, a constant is per site, and is to be multiplied by both coverages. The adsorbate's atoms vibrate harmonically on a rigid slab, with imaginary modes and those under 50 cm⁻¹ raised to that, which understates the entropy of what is loosely bound. They leave out the layer's own vibrations and the entropy of its arrangements.", "°C": [200, 300, 400], "forward": {"rev-vdW-DF2_zero_point_change_to_the_top_eV": -0.07, "rev-vdW-DF2_prefactor_over_the_top_at_300_°C_per_s": "4.7e+12", "log10_rate_constant_per_s": {"rev-vdW-DF2": [4.9, 6.3, 7.2], "r²SCAN+rVV10": [4.9, 6.3, 7.3], "optB88-vdW": [4.2, 5.7, 6.7], "RPBE": [5.3, 6.6, 7.5], "range": [1.1, 0.9, 0.8], "range_without_RPBE": [0.7, 0.6, 0.6]}}, "backward": {"rev-vdW-DF2_zero_point_change_to_the_top_eV": 0.0, "rev-vdW-DF2_prefactor_over_the_top_at_300_°C_per_s": "9.4e+10", "log10_rate_constant_per_s": {"rev-vdW-DF2": [-2.2, 0.0, 1.6], "r²SCAN+rVV10": [-2.9, -0.5, 1.2], "optB88-vdW": [-2.0, 0.2, 1.8], "RPBE": [-9.1, -5.6, -3.2], "range": [7.1, 5.8, 5.0], "range_without_RPBE": [0.9, 0.7, 0.6]}}}, "in_rev-vdW-DF2": {"apart": {"H2*": "H to 1 Co (×2)", "Cl*": "Cl to 1 Co and 1 Si", "HCl*": "it lies clear of the slab", "H*": "H to 2 Co"}, "along_the_path": {"before": {"eV_against_the_top_on_the_structures_mesh": -0.15, "parting_H1–H2_Å": 0.89, "forming_H1–Cl3_Å": 2.53, "bonded": "H to 1 Co (×2); Cl to 1 Co and 1 Si"}, "top": {"eV_against_the_top_on_the_structures_mesh": 0.0, "parting_H1–H2_Å": 0.97, "forming_H1–Cl3_Å": 1.79, "bonded": "H to 1 Co (×2); Cl to 1 Co"}, "after": {"eV_against_the_top_on_the_structures_mesh": -0.7, "parting_H1–H2_Å": 2.4, "forming_H1–Cl3_Å": 1.35, "bonded": "H to 1 Co and 1 Si; Cl to 1 Co"}}, "at_the_top": {"bonds_to_the_slab_Å": {"H1–Co(s)": [1.6], "H2–Co(s)": [1.58], "Cl3–Co(s)": [2.33]}, "own_bonds_Å": {"H1–H2": 0.97}, "bader_charge_e": -0.37, "bader_charges_e": {"H1": 0.16, "H2": -0.13, "Cl3": -0.4}, "work_function_eV": {"the_layer_alone": 5.66, "with_it": 5.76}, "wavenumbers_cm-1": "134i 145 209 328 515 656 983 1664 1896", "to_the_nearest_spectators_Å": ["H1–Cl(l) 2.49", "Cl3–Cl(l) 3.07", "H2–Cl(l) 3.08"], "structure_Å": "H1 0.00 0.00 0.80; H2 -0.41 -0.66 0.22; Cl3 1.40 0.98 1.32; Co(s) 0.52 0.23 -0.70; Cl(l) -2.23 0.90 1.42; Cl(l) 0.28 3.72 0.50; Cl(l) -2.19 -2.88 1.38"}}, "notes": ["HCl* is bound differently on the clean face (Cl to 1 Co), so the two faces' values are of unlike states.", "The clean face's top is no saddle."], "notes_on_the_results": {"doubts": ["H2*, with the layer, moves an atom of the slab by about 1.15 Å, so it doesn't simply lie on the face as that was cut.", "Cl*, with the layer, moves an atom of the slab by about 1.21 Å, so it doesn't simply lie on the face as that was cut.", "HCl*, with the layer, moves an atom of the slab by about 1.15 Å, so it doesn't simply lie on the face as that was cut.", "H*, with the layer, moves an atom of the slab by about 1.17 Å, so it doesn't simply lie on the face as that was cut.", "The top, with the layer, moves an atom of the slab by about 1.19 Å, so it doesn't simply lie on the face as that was cut."]}, "run_times": ["a search for a fragment's layers with the learned potential PET-MAD (114 atoms): 3,923 s on 16 vCPUs (AMD EPYC).", "anneals by molecular dynamics, and relaxations with a learned potential, and not DFT (106 atoms): 85 s on one shared H100.", "relaxations with a learned potential, and not DFT (106 atoms): 1 s on one shared H100.", "rev-vdW-DF2 relaxation of a slab in our DFT code, 5 runs (106 atoms): 81 to 143 s each on 16 vCPUs (AMD EPYC).", "rev-vdW-DF2 single point on a slab in our DFT code, with a search for lower electronic states, 4 runs (106 to 109 atoms): 41 to 1,066 s each on 16 vCPUs (AMD EPYC, Intel Xeon).", "a search for a fragment's poses with the learned potential PET-MAD (98 atoms): 341 s on 16 vCPUs (AMD EPYC).", "a search for a step's saddles with the learned potential PET-MAD, 2 runs (99 to 109 atoms): 2,062 to 2,441 s each on 16 vCPUs (AMD EPYC).", "a search for a fragment's poses among spectators with the learned potential PET-MAD (108 atoms): 1,314 s on 16 vCPUs (AMD EPYC).", "rev-vdW-DF2 search for a saddle and its ends in our DFT code, with the learned potential PET-MAD choosing the steps (109 atoms): 401 s on 16 vCPUs (AMD EPYC).", "r²SCAN+rVV10 single point on a slab in our DFT code, with a search for lower electronic states, 2 runs (106 to 109 atoms): 140 to 230 s each on 16 vCPUs (AMD EPYC).", "optB88-vdW single point on a slab in our DFT code, with a search for lower electronic states, 2 runs (106 to 109 atoms): 61 to 70 s each on 16 vCPUs (AMD EPYC).", "RPBE single point on a slab in our DFT code, with a search for lower electronic states, 2 runs (106 to 109 atoms): 55 to 102 s each on 16 vCPUs (AMD EPYC, Intel Xeon).", "rev-vdW-DF2 force constants of an adsorbate by finite differences in our DFT code (109 atoms): 277 s on 16 vCPUs (AMD EPYC)."]}